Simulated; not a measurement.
{"formula": "CrCoAl12", "space_group": "Amm2", "property": "a calculation that gave no result", "of": {"calculation": "a calculation of field gradients", "settings": {"element": "Al", "spin_orbit": false}}, "method": {"name": "a calculation of field gradients, for the crystal as relaxed in r²SCAN", "program": "dft"}, "notes": ["The remaining notes are on the crystal's structure and ground state.", "r²SCAN puts the magnetic metals Cr, Fe and Co too low in energy beside many of their compounds, so one that has been made can seem unstable, most of all where that element is among its competing phases."], "caution": "The crystal's structure or ground state is in some doubt; see the notes after the results.", "structure": {"cell": {"a": 8.711, "b": 7.475, "c": 6.448}, "sites": [["Cr", "2a", 0, 0, 0], ["Co", "2b", 0.5, 0, 0.0729], ["Al", "4c", 0.1505, 0, 0.6779], ["Al", "4c", 0.3479, 0, 0.3863], ["Al", "4d", 0, 0.1828, 0.3268], ["Al", "4e", 0.5, 0.1831, 0.7435], ["Al", "8f", 0.253, 0.1759, 0.0301]], "relaxed_in": "r²SCAN", "starting_structure": "a calculated one, made by putting other elements into a structure from the Materials Project or the Crystallography Open Database and relaxing it with the learned potential PET-OMat"}, "ground_state": {"method": "r²SCAN", "program": "dft", "energy_above_hull_meV_per_atom": 44, "magnetic_order": "antiferromagnetic", "kind_of_order_is_decided_in_this_method": false}, "notes_on_the_results": {"notes": ["The electrons settled in another state when they were calculated again.", "The remaining notes are on the crystal's structure and ground state.", "The magnetic order is undecided, since the lowest states are too close to rank with confidence. DFT often gives a metal weak moments that the real one lacks, so this one's may not be real."]}, "run_times": {"this_calculation": ["r²SCAN single point with electric field gradients, 3 runs (28 atoms, spin-polarised): from 2.2 min (256 k-points) to 2.7 min (144 k-points) on 16 vCPUs, summing to 7.2 min."]}}